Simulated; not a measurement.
{"formula": "Y2Fe14B", "space_group": "P4_2/mnm", "property": "sound speeds, the Debye temperature, and rough estimates of the thermal conductivity", "method": {"name": "Christoffel's equation for sound, starting from the crystal as relaxed in r²SCAN+rVV10", "program": "dft", "run_in": "r²SCAN+rVV10", "by_quantity": ["Debye temperature, longitudinal speed of sound, transverse speed of sound: r²SCAN+rVV10, from the elastic constants"], "in_general": "The elastic constants, from strained cells in the ground state's own method, give the speeds and the Debye temperature. Cahill's model gives the conductivity of a glass, and Slack's formula a rough one for the crystal, with no scattering calculated and the anharmonicity guessed from Poisson's ratio. In our test on 51 measured crystals, with r²SCAN's elastic constants, Slack's was typically off by a factor of 2.6, either way. The ground state's own program gives the stresses. Our own scripts fit the elastic constants to them, and apply the published formulas."}, "values": {"longitudinal_sound_speed_of_a_polycrystal_in_km/s": 6.09, "shear_sound_speed_of_a_polycrystal_in_km/s": 3.4, "Debye_mean_of_the_sound_speeds_in_km/s": 3.79, "highest_sound_speed_in_any_direction_in_km/s": 6.34, "lowest_sound_speed_in_any_direction_in_km/s": 3.1, "acoustic_impedance_of_a_polycrystal_in_MRayl": 43.4, "Debye_temperature_from_the_elastic_constants_in_K": 476, "least_lattice_thermal_conductivity_at_300_K_by_Cahill's_model_in_W/(m_K)": 1.09, "lattice_thermal_conductivity_at_300_K_by_Slack's_formula_in_W/(m_K)": null}, "structure": {"cell": {"a": 8.701, "c": 11.944}, "sites": [["Y", "4f", 0.1432, 0.1432, 0], ["Y", "4g", 0.2667, 0.7333, 0], ["Fe", "4c", 0, 0.5, 0], ["Fe", "4e", 0, 0, 0.3828], ["Fe", "8j", 0.1835, 0.1835, 0.2539], ["Fe", "8j", 0.4023, 0.4023, 0.2996], ["Fe", "16k", 0.0358, 0.6398, 0.1751], ["Fe", "16k", 0.0656, 0.7262, 0.3718], ["B", "4f", 0.3764, 0.3764, 0]], "relaxed_in": "r²SCAN+rVV10", "starting_structure": "a measured one from the Crystallography Open Database"}, "notes_on_the_results": {"notes": ["Sound, from the elastic constants by the DFT code's r²SCAN+rVV10: in a polycrystal 6.09 km/s lengthwise and 3.40 in shear, from a bulk modulus of 154 GPa, a shear modulus of 82.6 GPa and a density of 7.13 g/cm³. Its acoustic impedance is 43.4 MRayl.", "The three waves' speeds in km/s are 6.34, 3.38 and 3.10 along a; 6.03, 3.38 and 3.38 along c. Over all directions they range from 3.10 to 6.34.", "Debye temperature: 476 K, from a mean speed of 3.79 km/s, which is over the single crystal's directions and weights the slowest waves most.", "Cahill's model gives 1.09 W/(m K) at 300 K for the conductivity that its lattice would have as a glass, which is roughly the least that it could have.", "In r²SCAN+rVV10 it is a metal, whose electrons carry and scatter heat, so Slack's estimate is left out."]}, "run_times": {"this_calculation": ["r²SCAN+rVV10 relaxation in a fixed cell for the elastic constants, 4 runs (68 atoms, 144 k-points, spin-polarised): from 39 min (7 steps) to 4.5 h (6 steps) on 32 vCPUs, summing to 7.7 h.", "r²SCAN+rVV10 relaxation in a fixed cell for the elastic constants (68 atoms, 144 k-points, spin-polarised, 3 steps): 74 min on 16 vCPUs (AMD EPYC).", "Together these used 268 vCPU-hours."]}}